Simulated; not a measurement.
{"formula": "Mg6FeVO8", "space_group": "Cmmm", "property": "relaxed structure and formation energy", "method": {"name": "r²SCAN+U (U = 2.5 eV on Fe and 1 eV on V)", "program": "dft", "known_error": "On oxides and halides with a U in our tests, it missed measured formation enthalpies by 0.03 eV per atom and volumes by 1% on average. Its competing phases and elements may have used any of our builds. Put on one zero, their energies agreed within 0.13 meV per atom in nine of ten, but about one magnetic run in fifty ended in another state."}, "notes": ["A learned potential took the relaxation's first steps, and DFT finished it. No distortion of lower symmetry was looked for, except any that an order of spins or orbitals brings, so the crystal may be unstable against one.", "The hull is built from a list of measured and predicted phases of these elements, in the same method. Most of those were relaxed by a learned potential and then loosely by DFT, which in a few left the potential's cell as it was.", "The energies of the metals with a U, and of O₂, F₂ and Cl₂, each have a shift that is fitted to measured formation enthalpies.", "A label such as Mg1 counts that element's sites, in the structure's order.", "The formation energy is relative to hcp Mg, Fe's fitted energy, V's fitted energy and O₂'s fitted energy.", "In our tests on oxides, the gap in r²SCAN with a U missed measured ones by 0.5 eV on average, and was about as often too wide as too narrow.", "r²SCAN+U can choose the wrong magnetic order, or give one to a crystal that really has none.", "With a U, an order of the d orbitals can distort a crystal far more than it really does."], "caution": "Some of these results are doubtful; see the notes after them.", "structure": {"cell": {"a": 5.977, "b": 6.002, "c": 8.529}, "sites": [["Mg", "2a", 0, 0, 0], ["Mg", "2d", 0, 0, 0.5], ["Mg", "8m", 0.25, 0.25, 0.2504], ["Fe", "2b", 0.5, 0, 0], ["V", "2c", 0.5, 0, 0.5], ["O", "4e", 0.25, 0.25, 0], ["O", "4f", 0.25, 0.25, 0.5], ["O", "4k", 0, 0, 0.2495], ["O", "4l", 0, 0.5, 0.2507]], "relaxed_in": "r²SCAN+U (U = 2.5 eV on Fe and 1 eV on V)", "before_relaxation": {"source": "a calculated one from the Materials Project", "space_group": "P4/mmm", "cell": {"a": 4.321, "c": 8.541}, "sites": [["Mg", "1a", 0, 0, 0], ["Mg", "1b", 0, 0, 0.5], ["Mg", "4i", 0, 0.5, 0.2487], ["Fe", "1c", 0.5, 0.5, 0], ["V", "1d", 0.5, 0.5, 0.5], ["O", "2e", 0, 0.5, 0.5], ["O", "2f", 0, 0.5, 0], ["O", "2g", 0, 0, 0.2508], ["O", "2h", 0.5, 0.5, 0.2467]]}}, "values": {"formation_energy_eV_per_atom": -2.713, "energy_above_hull_meV_per_atom": 64, "band_gap_eV": 1.85, "density_g_per_cm3": 4.13, "volume_Å3_per_atom": 9.56, "magnetic_order": "antiferromagnetic", "kind_of_order_is_decided_in_this_method": true, "net_moment_μB_per_formula_unit": 0.0, "dimensions_of_bonding": 3, "is_polar": false, "nearest_neighbours_Å": {"Fe–O": 2.12, "Mg–O": 2.12, "V–O": 2.12}, "neighbours": {"Mg1, Mg2 and Mg3": "6 O at 2.12 to 2.14 Å [MgO₆ octahedron]", "Fe": "6 O (4 at 2.12 and 2 at 2.14 Å) [FeO₆ octahedron]", "V": "6 O (4 at 2.12 and 2 at 2.13 Å) [VO₆ octahedron]", "O1": "2 Fe at 2.12 Å and 4 Mg (2 at 2.12 and 2 at 2.14 Å)", "O2": "2 V at 2.12 Å and 4 Mg (2 at 2.12 and 2 at 2.13 Å)", "O3": "6 Mg (4 at 2.12, 1 at 2.13 and 1 at 2.14 Å)", "O4": "4 Mg at 2.12 Å, 1 V at 2.13 Å and 1 Fe at 2.14 Å"}, "shortest_distances_of_other_pairs_Å": {"Mg–Mg": 2.99, "Mg–Fe": 2.99, "Mg–V": 2.99}, "lowest_mixture_of_other_formulas": [{"formula": "MgO", "space_group": "Fm-3m", "share_of_atoms": 0.75, "formation_energy_eV_per_atom": -3.047, "structure_is_from": "the Materials Project"}, {"formula": "FeV2O4", "space_group": "Fddd", "share_of_atoms": 0.219, "formation_energy_eV_per_atom": -2.248}, {"formula": "Fe", "share_of_atoms": 0.031}], "energy_above_that_mixture_meV_per_atom": 64}, "notes_on_the_results": {"notes": ["The crystal's structure is within 0.1 Å of space group P4/mmm.", "The crystal's relaxation began in space group P4/mmm with 16 atoms in the primitive cell, and didn't keep that symmetry.", "Through its 6 O, Mg1 shares edges with 8 Mg and 4 Fe, and corners with 6 Mg (Mg–O–Mg 180°). Through its 6 O, Mg2 shares edges with 8 Mg and 4 V, and corners with 6 Mg (Mg–O–Mg 180°). Through its 6 O, Mg3 shares edges with 8 Mg, 2 Fe and 2 V, and corners with 6 Mg (Mg–O–Mg 180°). Through its 6 O, Fe shares edges with 12 Mg, and corners with 4 Fe (Fe–O–Fe 180°) and 2 V. Through its 6 O, V shares edges with 12 Mg, and corners with 2 Fe and 4 V (V–O–V 180°).", "Another structure of this formula, one from the Materials Project in space group P4/mmm too but with its atoms arranged differently, lies 6 meV per atom below the crystal. That structure has a formation energy of −2.719 eV per atom and 9.6 Å³ per atom, and is listed with 16 atoms in its primitive cell. On its own mesh of k-points, that structure's gap is 2.0 eV in r²SCAN+U (a full calculation may find another magnetic order, and a gap that differs by about 1 eV).", "The lowest calculated mixture of competing phases rests on the fitted energy of Fe, with which that metal's compounds are usually off by 0.1 eV for each of its atoms, and seldom by over 0.3. Alloys and other metal-rich compounds of Fe are left out in r²SCAN+U, and one of them might lower the mixture.", "Occupations of the d shells' natural orbitals, out of 1 for each spin, with U = 2.5 eV on Fe and 1 eV on V: Fe, majority 1.00 × 3, 0.99 × 2 and minority 0.99, 0.14, 0.11, 0.04 × 2; V, majority 0.99 × 3, 0.17, 0.16 and minority 0.13 × 2, 0.06 × 3.", "The electrons with a U may settle in several states, and this is the lowest that a search found in this cell. The orbitals with a U have less symmetry than the starting structure, and the atoms were free to follow.", "Whether the band gap is direct is left open, since the calculated cell, of 32 atoms, is nearly 16 copies of a smaller one, whose bands it folds together."]}, "run_times": {"relaxation_and_ground_state": ["The learned potential PET-OMat, first guess at the structure, which DFT may not use (16 atoms): 14 s on 4 vCPUs (AMD EPYC).", "r²SCAN+U single point (16 atoms, 64 k-points, spin-polarised): 18 s on 4 vCPUs (AMD EPYC).", "r²SCAN+U search for the lowest filling of the orbitals, 3 runs (spin-polarised, light settings): from 21 s (32 atoms, 8 k-points) to 1.7 min (16 atoms, 16 k-points) on 4 vCPUs (AMD EPYC), summing to 2.7 min.", "r²SCAN+U single point, 13 runs: from 7 s (16 atoms, 144 k-points, light settings) to 23 s (16 atoms, 144 k-points, spin-polarised, light settings) on 4 vCPUs (AMD EPYC), summing to 3.1 min.", "r²SCAN+U single point, 10 runs (spin-polarised): from 9 s (32 atoms, 72 k-points, light settings) to 31 s (64 atoms, 36 k-points, light settings) on 16 vCPUs (AMD EPYC), summing to 2.9 min.", "r²SCAN+U relaxation, 5 runs (spin-polarised): from 10 s (16 atoms, 144 k-points, 2 steps) to 40 s (32 atoms, 144 k-points, 5 steps) on 16 vCPUs (AMD EPYC), summing to 90 s.", "r²SCAN+U single point with band energies, 2 runs (32 atoms, 144 k-points, spin-polarised): 18 s (bands at 30 k-points) and 29 s (bands at 74 k-points) on 16 vCPUs (AMD EPYC).", "Together these used 1.8 vCPU-hours."]}}